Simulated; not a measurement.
{"reaction": "SiF3(OMe) → SiHF3 + HCHO", "what": "β-Hydride elimination from OMe in trifluoro(methoxy)silane, in the gas", "ligands": {"OMe": "methoxo"}, "about": "Each species is calculated as one uncharged molecule in vacuum, in its lowest form found, whatever its form in a real solid, liquid or vapour. Molecules are chosen to fill series, and some have never been made.", "series": ["β-Hydride elimination from X in SiF3X, in the gas", "β-Hydride elimination from OMe in Si(OMe)Z3, in the gas"], "method": {"program": "The DFT code, in Gaussian basis sets, with all electrons and scalar relativity (X2C).", "structures": "Shapes, conformers and spins were searched with the learned potential OrbMol-v2. The lowest few of each spin were then relaxed in PBE0-D3(BJ), which also gave the harmonic vibrations. That used x2c-TZVPPall on C and H, and the energies' basis on other atoms.", "energies": "Single points on those structures, each with a search for lower electronic states, in x2c-TZVPPall (quadruple zeta from K on) with added diffuse functions, and with no counterpoise correction. Open shells are unrestricted, and so is a singlet where that lowers it. Each species has the spin that is lowest in ωB97M-V, which is the main method. ωB97M(2) is a double hybrid.", "CCSD(T)": "On restricted Hartree–Fock orbitals, in x2c-TZVPPall, plus MP2's change on going to x2c-QZVPPall with added diffuse functions. Hf to Hg instead have cc-pwCVTZ-PP and cc-pwCVQZ-PP, with core potentials. The valence is correlated, with any shells just under it, and the rest is frozen. It isn't extrapolated to a complete basis.", "thermal_terms": "An ideal gas at 1 bar, of rigid rotors with PBE0-D3(BJ)'s unscaled harmonic vibrations. The entropy of modes under about 100 cm⁻¹ is damped by Grimme's formula. Only one conformer counts, so entropies and free energies of floppy molecules are rough. All the methods share these terms, and the spin–orbit shift.", "charges_and_bond_orders": "Intrinsic charges and spin populations come from the DFT code's own form of intrinsic atomic orbitals, and bond orders are Wiberg–Mayer indices in similar orbitals.", "spin_orbit_coupling": "Only degenerate radicals' first-order lowering is counted, from their PBE0 orbitals, or for a free atom from the DFT code's built-in PBE atom."}, "check_against_measurements": "This kind of step is unchecked, as the check had no such case. On 16 measured enthalpies of reductive elimination (of H2, CH4, SiH4 or a halogen, mostly from groups 13 and 14), ωB97M-V is off by a mean of 11 kJ/mol (3.7%), and passes the marks that were set beforehand.", "check_of_the_search": "Of 139 random reactions that were searched again, with 2.5 times the effort and other random starts, 0 of 263 species and 2 of 32 saddles came out over 4 kJ/mol lower. The largest fall in a barrier was 41 kJ/mol (13%). The reaction enthalpies moved by a mean of 0.1 kJ/mol (0.04%). That leaves out 1 whose repeat hadn't ended.", "products_less_reactants": {"enthalpy_at_298_K_kJ_per_mol": {"ωB97M-V": 199.4, "PBE0-D3(BJ)": 204.8, "r²SCAN-D4": 206.4, "ωB97M(2)": 195.2, "CCSD(T)": 197.8}, "agreement": "The 5 values agree on its sign. They span 11 kJ/mol, or 6% of ωB97M-V's.", "its_parts_kJ_per_mol": {"ωB97M-V electronic energy": 217.9, "spin–orbit shift": 0.0, "PBE0-D3(BJ) zero-point energy": -20.6, "heating to 298 K": 2.1}, "PBE0-D3(BJ)_entropy_at_298_K_J_per_mol_K": 145, "ωB97M-V_Gibbs_energy_at_1_bar_kJ_per_mol": {"298 K": 156, "500 K": 125, "700 K": 94}, "D3(BJ)_dispersion's_part_of_PBE0's_value_kJ_per_mol": 5.6}, "barrier": {"path": "One step, in the reactant's spin, in which a hydrogen moves from the ligand's β carbon to the centre, through a four-membered ring. No other mechanism was searched, and one may be faster.", "search": "It's the lowest found in 16 tries with the learned potential OrbMol-v2, refined in PBE0-D3(BJ). It was followed downhill to both sides in PBE0-D3(BJ) too.", "check_against_measurements": "This reaction counts as unchecked, as the check had too few cases like it. A check on 9 measured activation energies (of β-hydride elimination from alkyls of B, Al and Ga, and of the decay of SiH4, Si2H6 and GeH4) missed its marks, as only 5 gave a saddle in PBE0. With ωB97M-V added for such saddles, 9 of the same cases give one, and ωB97M-V is off by a mean of 10 kJ/mol (6.3%), and most on Si2H6, whose saddle lies under its products. Its changes between like molecules are 83% off, and too few are clear for a verdict.", "from_the_separate_reactants_to_the_saddle_without_tunnelling": {"enthalpy_at_298_K_kJ_per_mol": {"ωB97M-V": 334.0, "PBE0-D3(BJ)": 326.4, "r²SCAN-D4": 319.9, "ωB97M(2)": 339.5, "CCSD(T)": 345.9}, "agreement": "The 5 values agree on its sign. They span 26 kJ/mol, or 8% of ωB97M-V's.", "its_parts_kJ_per_mol": {"ωB97M-V electronic energy": 349.8, "spin–orbit shift": 0.0, "PBE0-D3(BJ) zero-point energy": -14.1, "heating to 298 K": -1.7}, "PBE0-D3(BJ)_entropy_at_298_K_J_per_mol_K": -13, "ωB97M-V_Gibbs_energy_at_1_bar_kJ_per_mol": {"298 K": 338, "500 K": 340, "700 K": 342}, "D3(BJ)_dispersion's_part_of_PBE0's_value_kJ_per_mol": -0.9}, "saddle_in_PBE0-D3(BJ)": {"imaginary_wavenumber_cm⁻¹": 488, "breaking": [{"bond": "C–H", "length_Å": 1.622, "order": 0.27}, {"bond": "Si–O", "length_Å": 2.02, "order": 0.28}], "forming": [{"bond": "Si–H", "length_Å": 1.555, "order": 0.51}], "moving_hydrogen's_intrinsic_charge_e": -0.13, "centre's_intrinsic_charge_e": 1.92, "atoms_Å": "Si 0.000 0.000 0.000; F -0.834 -1.317 -0.212; F -0.714 1.401 -0.040; F 0.780 0.055 -1.397; C 0.630 -0.192 2.185; O -0.598 -0.089 1.928; H 1.091 -1.173 2.382; H 1.363 -0.111 0.741; H 1.210 0.670 2.550"}}, "rates": {"method": "Transition-state theory for this one path, with no tunnelling or recrossing. It's capped where the step or its reverse would outrun the collisions of hard spheres 5 Å across. It's the forward rate alone, in the high-pressure limit, so a small molecule at a reactor's pressure can be far slower, and a surface far faster. The rates aren't checked against measurements, and an error of 10 kJ/mol changes one 8-fold at 300 °C. The methods share their entropies, whose error can be tenfold too, and isn't in the spread.", "200 °C": {"log10_of_the_rate_per_s": {"ωB97M-V": -24.5, "PBE0-D3(BJ)": -23.7, "r²SCAN-D4": -22.9, "ωB97M(2)": -25.1, "CCSD(T)": -25.8}, "spread_across_methods_in_powers_of_ten": 2.9, "in_ωB97M-V": {"set_by": "the saddle", "ΔH_kJ_per_mol": 333, "log10_of_the_prefactor_of_exp(−ΔH/RT)_per_s": 12.3}}, "300 °C": {"log10_of_the_rate_per_s": {"ωB97M-V": -18.0, "PBE0-D3(BJ)": -17.3, "r²SCAN-D4": -16.7, "ωB97M(2)": -18.5, "CCSD(T)": -19.0}, "spread_across_methods_in_powers_of_ten": 2.4, "in_ωB97M-V": {"set_by": "the saddle", "ΔH_kJ_per_mol": 333, "log10_of_the_prefactor_of_exp(−ΔH/RT)_per_s": 12.4}}, "400 °C": {"log10_of_the_rate_per_s": {"ωB97M-V": -13.3, "PBE0-D3(BJ)": -12.8, "r²SCAN-D4": -12.3, "ωB97M(2)": -13.8, "CCSD(T)": -14.3}, "spread_across_methods_in_powers_of_ten": 2.0, "in_ωB97M-V": {"set_by": "the saddle", "ΔH_kJ_per_mol": 333, "log10_of_the_prefactor_of_exp(−ΔH/RT)_per_s": 12.5}}}, "species": [{"species": "SiF3(OMe)", "name": "trifluoro(methoxy)silane", "formula": "CH3F3OSi", "spin": "singlet", "starts_relaxed": {"by the learned potential": 16, "by DFT, until clearly higher": 1}, "in_PBE0-D3(BJ)": {"bonds_to_the_centre": [{"ligand": "F", "count": 3, "distances_Å": {"Si–F": 1.573}, "bond_order": 0.68, "relaxed_force_constant_N_per_m": 586, "ligand's_intrinsic_charge_e": -0.55}, {"ligand": "OMe", "count": 1, "distances_Å": {"Si–O": 1.596}, "bond_order": 0.83, "relaxed_force_constant_N_per_m": 564, "ligand's_intrinsic_charge_e": -0.43}], "angles_degrees": {"F–Si–F": [107, 109], "F–Si–O": [108, 112]}, "centre's_charge_e": {"intrinsic": 2.08, "Bader": 3.33}, "dipole_moment_D": 2.44, "highest_filled_level_eV": -9.45, "orbital_gap_eV": 9.11, "zero_point_energy_kJ_per_mol": 137.7, "entropy_at_298_K_J_per_mol_K": 352, "strongest_harmonic_infrared_bands_[cm⁻¹,km/mol]": [[934, 148], [980, 209], [1008, 200], [1171, 174], [1232, 214]], "atoms_Å": "Si 0.000 0.000 0.000; F 0.161 -1.349 -0.793; F -1.424 0.583 -0.287; F 1.077 0.992 -0.576; C 1.285 -0.708 2.260; O 0.150 -0.205 1.575; H 1.053 -0.710 3.323; H 1.510 -1.728 1.943; H 2.157 -0.074 2.088"}}, {"species": "SiHF3", "name": "trifluorosilane", "formula": "HF3Si", "spin": "singlet", "starts_relaxed": {"by the learned potential": 16, "by DFT, until clearly higher": 3}, "in_PBE0-D3(BJ)": {"bonds_to_the_centre": [{"ligand": "H", "count": 1, "distances_Å": {"Si–H": 1.46}, "bond_order": 0.88, "relaxed_force_constant_N_per_m": 318, "ligand's_intrinsic_charge_e": -0.18}, {"ligand": "F", "count": 3, "distances_Å": {"Si–F": 1.573}, "bond_order": 0.69, "relaxed_force_constant_N_per_m": 591, "ligand's_intrinsic_charge_e": -0.55}], "angles_degrees": {"F–Si–F": [108], "F–Si–H": [111]}, "centre's_charge_e": {"intrinsic": 1.83, "Bader": 3.2}, "dipole_moment_D": 1.34, "highest_filled_level_eV": -11.26, "orbital_gap_eV": 11.25, "zero_point_energy_kJ_per_mol": 47.0, "entropy_at_298_K_J_per_mol_K": 278, "strongest_harmonic_infrared_bands_[cm⁻¹,km/mol]": [[414, 66], [828, 40], [849, 79], [992, 492], [2356, 57]], "atoms_Å": "Si 0.000 0.000 0.000; H 1.068 -0.788 -0.609; F 0.428 1.508 0.130; F -0.339 -0.542 1.437; F -1.306 -0.068 -0.873"}}, {"species": "HCHO", "name": "formaldehyde", "formula": "CH2O", "smiles": "C=O", "spin": "singlet"}], "run_times": ["search over shapes, conformers and spins, with the learned potential OrbMol-v2, 3 runs (4 to 9 atoms): 10 to 19 s each on 4 vCPUs (AMD EPYC, Intel Xeon).", "PBE0-D3(BJ) relaxations and vibrations, in the DFT code, 3 runs (4 to 9 atoms): 8 to 70 s each on 4 vCPUs (AMD EPYC).", "single points in four functionals, with PBE0's charges and bond orders, in the DFT code, 4 runs (4 to 9 atoms): 11 to 56 s each on 4 vCPUs (AMD EPYC).", "CCSD(T) in a triple-zeta basis, and MP2 in a quadruple-zeta one, in the DFT code, 2 runs (9 atoms): 49 to 53 s each on 8 vCPUs (AMD EPYC).", "CCSD(T) in a triple-zeta basis, and MP2 in a quadruple-zeta one, in the DFT code, 2 runs (4 to 5 atoms): 4 to 9 s each on 4 vCPUs (AMD EPYC).", "search for the saddle point, with the learned potential OrbMol-v2 (9 atoms): 99 s on 4 vCPUs (AMD EPYC).", "PBE0-D3(BJ) saddle search and vibrations, in the DFT code (9 atoms): 146 s on 4 vCPUs (AMD EPYC)."]}